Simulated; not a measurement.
{"formula": "TbHg", "space_group": "Pm-3m", "property": "vacancy", "of": {"defect": "Tb vacancy", "charge": 0}, "method": {"name": "r²SCAN supercell, relaxed in a fixed cell", "program": "our DFT code", "known_error": "In 25 pure metals the vacancy's energy was 0.3 eV from the measured one on average and up to 1.1 eV off; no alloy or metallic compound was checked, and of magnetic compounds only two oxides, whose O vacancies were 0.3 and 0.9 eV too high."}, "notes": ["It is in a supercell of 54 atoms that repeats every 11.1 Å.", "Its cell was run without spin, so no moment was looked for.", "The 4f electrons of Tb are held in the core, so their moments are left out, and their number can't change beside a vacancy.", "In the compound the chemical potential of Tb is at most its element's, and wherever it is lower, the vacancy costs less by as much.", "The values leave out spin–orbit coupling.", "The remaining notes are on the crystal's structure and ground state.", "Tb is calculated as trivalent, with its 4f electrons held in the core, so their moment and levels are left out. Its PAW file is pslibrary's, regenerated with an added f projector that was set by agreement with VASP.", "The ground state's values with spin–orbit coupling are our DFT code's without it, plus the changes that VASP finds in r²SCAN, since our DFT code can't add it with our PAW files that hold 4f electrons in the core."], "values": {"formation_energy_with_its_atom_put_in_its_element_eV": 1.64, "the_same_with_no_atom_moved_eV": 1.85, "element_as": "hcp Tb (space group P6_3/mmc, with weak ferromagnetic 5d moments in r²SCAN; another order or stacking of that metal may lie slightly lower)", "change_of_net_moment_without_4f_moments_muB": null}, "structure": {"cell": {"a": 3.707}, "sites": [["Tb", "1a", 0, 0, 0], ["Hg", "1b", 0.5, 0.5, 0.5]], "relaxed_in": "r²SCAN", "starting_structure": "a measured one from the Crystallography Open Database"}, "ground_state": {"method": "r²SCAN", "program": "our DFT code", "energy_above_hull_meV_per_atom": 0, "magnetic_order_without_4f_moments": "none"}, "notes_on_the_results": {"notes": ["Relaxing moves the nearest atoms: 8 Hg by 0.06 Å outwards; 6 Tb by 0.17 Å inwards.", "A learned potential (PET-OMat) gave DFT its first guess, and found no other low minimum by pushing the atoms around this vacancy.", "The remaining notes are on the crystal's structure and ground state.", "In r²SCAN the crystal came out without moments, but a metal with much Tb can have a lower state with weak 5d moments, as the element has. The crystal's height above the hull, if any, would then be slightly too high."]}, "run_times": {"this_property": ["The learned potential PET-OMat, relaxations of a supercell with a vacancy (53 atoms, 1 defect position): 32 s on 16 vCPUs (AMD EPYC).", "Our DFT code, r²SCAN relaxation in a fixed cell, 2 runs (3×3×3 k-mesh, 3 steps): 19 s (54 atoms) and 21 s (53 atoms) on 16 vCPUs.", "Our DFT code, r²SCAN single point, 2 runs (2 atoms): 4 s (9×9×9 k-mesh) and 6 s (2,916 k-points) on 4 vCPUs (AMD EPYC).", "Our DFT code, r²SCAN single point, 2 runs (53 atoms): 15 s (3×3×3 k-mesh) and 29 s (108 k-points) on 16 vCPUs (AMD EPYC).", "Together these used 32 vCPU-minutes.", "Its runs, timed or not, include those on the perfect crystal, but not any shared ones behind its element's energy."]}}